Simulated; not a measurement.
{"formula": "CePH", "space_group": "P6_3/mmc", "property": "spin–orbit splittings at the band edges", "method": {"name": "r²SCAN with spin–orbit coupling", "program": "dft", "known_error": "In our tests on 11 semiconductors with no atom heavier than tellurium, r²SCAN's split-off energies were typically 5% under the measured ones (in Carrier and Wei, arXiv:cond-mat/0403409), while its gaps are usually too narrow, and its spin splittings have had only one test against measurement (Sakano et al., arXiv:1205.3005)."}, "notes": ["The bands, and so the gap, were made self-consistent with spin–orbit coupling, with no atom moved.", "The crystal has an inversion, which with time reversal keeps every level twofold, so no band's spins are split.", "The remaining notes are on the crystal's structure and ground state.", "r²SCAN leaves the 4f electron of trivalent Ce at the Fermi level, which can make an insulator a metal. A partly filled 4f shell has several states in r²SCAN, and a calculation can end in one that is up to 0.1 eV per atom above the lowest."], "caution": "The crystal's structure or ground state is in some doubt; see the notes after the results.", "structure": {"cell": {"a": 3.935, "c": 7.253}, "sites": [["Ce", "2c", "1/3", "2/3", 0.25], ["P", "2a", 0, 0, 0], ["H", "2d", "1/3", "2/3", 0.75]], "relaxed_in": "r²SCAN", "starting_structure": "a calculated one, made by putting other elements into a structure from the Materials Project or the Crystallography Open Database and relaxing it with the learned potential PET-OMat"}, "values": {"r²SCAN_gap_without_the_coupling_eV": 0.65, "r²SCAN_gap_with_the_coupling_eV": 0.64, "valence_top_at": "Γ", "conduction_bottom_at": "Γ", "valence_spin_splitting_meV": 0, "valence_spin_splitting_coefficient_α_eV_Å": 0, "conduction_spin_splitting_meV": 0, "conduction_spin_splitting_coefficient_α_eV_Å": 0}, "ground_state": {"method": "r²SCAN", "program": "dft", "energy_above_hull_meV_per_atom": 53, "magnetic_order": "none"}, "notes_on_the_results": {"notes": ["Without the coupling, neither edge is a threefold level that lies clear of the other bands, so no split-off energy is given.", "The remaining notes are on the crystal's structure and ground state.", "At its size, the gap in r²SCAN is typically 20 to 40% too narrow, by our tests, and can be under half the real one.", "Its Ce comes out tetravalent, with no moment, which is doubtful in a compound without N, O, F or Cl: in our tests Ce was trivalent in all 30 such compounds that had a gap and a measured structure, though most of their formulas ask for that. So the real crystal, if it exists, may have moments on Ce, and then a narrower gap or none, whatever the method's usual error."]}, "run_times": {"this_property": ["r²SCAN+SOC single point with band energies (6 atoms, 196 k-points, with a search for the band edges over many further k-points): 6 s on 16 vCPUs (Intel Xeon)."]}}